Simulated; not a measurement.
{"formula": "Sc4AsTe3", "space_group": "Cmmm", "property": "phonon-limited electrical resistivity", "method": {"name": "Harmonic phonons and their coupling to the electrons by linear response in r²SCAN, without spin–orbit coupling, and then the Boltzmann equation, whose result our own script scales to the converged plasma energy", "program": "dft", "known_error": "In our tests it gave 0.35 to 1.6 times the measured resistivities of 37 compounds, and typically 0.85 times."}, "notes": ["The mesh of phonons stands for a supercell 12 Å wide. The electrons' smearing of 0.4 eV, with which the phonons were calculated, can hide a weak charge-density wave. For the sums over the Fermi surface, the phonons and their coupling were interpolated onto a much denser mesh.", "The resistivity that is given without an axis is the inverse of the conductivity's mean over directions, the mean free path is a mean too, and the plasma energy a root mean square.", "Spin fluctuations are left out, and if they are strong here they would add to the resistivity.", "In our tests on 20 superconductors, λ in r²SCAN was typically 1.5 times the value inferred from experiment."], "caution": "Some of these results are doubtful; see the notes after them.", "values": {"resistivity_300K_microohm_cm": 45, "resistivity_by_axis_300K_microohm_cm": {"a": 62, "b": 43, "c": 37}, "resistivity_rise_300K_percent_per_K": 0.36, "resistivity_77K_microohm_cm": 7.2, "resistivity_of_8nm_wire_along_best_of_three_axes_300K_microohm_cm": 58, "current_weighted_mean_free_path_300K_nm": 5.4, "drude_lifetime_300K_fs": 12, "electronic_thermal_conductivity_by_wiedemann_franz_300K_W_per_m_K": 16, "plasma_energy_eV": 3.0, "plasma_energy_by_axis_eV": {"a": 2.5, "b": 3.0, "c": 3.3}, "root_mean_square_fermi_speed_1e6_m_per_s": 0.38, "states_of_both_spins_at_fermi_level_per_eV_per_atom": 0.56, "electron_phonon_coupling_lambda": 0.31, "transport_electron_phonon_coupling": 0.35, "phonon_energy_below_which_half_of_the_transport_coupling_lies_meV": 19, "phonon_energy_below_which_half_of_the_resistivity_at_77K_lies_meV": 12}, "structure": {"cell": {"a": 8.269, "b": 11.612, "c": 4.052}, "sites": [["Sc", "4g", 0.2818, 0, 0], ["Sc", "4j", 0, 0.2705, 0.5], ["As", "2c", 0.5, 0, 0.5], ["Te", "2d", 0, 0, 0.5], ["Te", "4e", 0.25, 0.25, 0]], "relaxed_in": "r²SCAN", "starting_structure": "a calculated one from the Alexandria database"}, "ground_state": {"method": "r²SCAN", "program": "dft", "energy_above_hull_meV_per_atom": 49, "magnetic_order": "none"}, "notes_on_the_results": {"notes": ["In μΩ cm, the resistivity is 1207 times the transport coupling, λ_tr, over the square of the plasma energy in eV, times 0.96 for how fully 300 K excites the phonons, and times 0.97 for the rest: the current favours the states that scatter least, and the bands change within kT of the Fermi level. The rise with temperature and the value at 77 K are by Ziman's formula, which at 77 K lay 10 to 80% above the full Boltzmann equation in our tests.", "The wire is a square one along c, the best of three directions at right angles, whose walls scatter every electron diffusely. Wires in other directions may differ: in our two tests on cubic metals, they gave up to 7% more in NiAl, and about twice as much in ReO₃.", "The mean free path isn't scaled to the converged plasma energy, and its convergence with the mesh for the Fermi surface wasn't checked. With an eighth of the points on the mesh for the Fermi surface, the resistivity comes out 1% lower, and changes by up to 3% along single directions, and the wire's differs by under 1%. The full mesh's density of states is within 3% of the converged one. The phonons' own mesh wasn't refined. The phonons were calculated directly at none of the wavevectors that would double the primitive cell, so an instability there could be missed."]}, "run_times": {"this_property": ["r²SCAN single point (8 atoms, 54 k-points): 5 s on 4 vCPUs (AMD EPYC 9R45).", "r²SCAN single point (8 atoms, 432 k-points): 4 s on 16 vCPUs (AMD EPYC).", "r²SCAN relaxation (8 atoms, 224 k-points, 4 steps): 14 s on 4 vCPUs (Intel Xeon 6975P-C).", "r²SCAN DFPT electron–phonon coupling with its ground state, Boltzmann resistivity and Eliashberg equations (8 atoms, 243 k-points, 9-point q-mesh, 4,608-point fine k- and q-mesh): 15 min on 60 vCPUs (Intel Xeon).", "Together these used 15 vCPU-hours."]}}